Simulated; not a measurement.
{"subject": "A step of wet etching: the Ge–Ge bond of Ge(OGeH₃)₃–GeH₃, attacked in water by water, with 3 further water molecules", "context": "The cluster is a free molecule that stands for one site of germanium under its native oxide, with no lattice to hold it. The etchant is met in rinses and every aqueous bath. Clusters and etchants are crossed systematically, so this needn't be a workable etch, and one step's rate isn't a film's etch rate.", "cluster_smiles": "[GeH3][O][Ge:1]([O][GeH3])([O][GeH3])[GeH3:2]", "etchant_smiles": "[OH2:3]", "numbered_atoms": "1 is the centre, 2 leaves it, and 3 or an atom like it attacks. Protons on N, O, S and halogens are free to move, so the names are of the starting forms.", "total_charge": 0, "method": {"search": "A learned potential (OrbMol-v2), with a correction for the solvent that we fitted to DFT, searched at random for the complexes, intermediates and saddles, with protons passing directly or by way of the other molecules. It kept only paths on which the named etchant breaks the named bond, though a water may bind the centre too, and which leave the cluster's other bonds whole. So an attack by another of the molecules, on another bond or on a capping group may be faster. Most of that search ran on a quicker network that we taught to copy the potential, which then refined the lowest. All structures are closed shells, so no path by way of radicals, or of the solid's own electrons and holes, was searched.", "structures_and_vibrations": "B3LYP-D4 in PySCF, in a C-PCM continuum of water with SMD's radii (but at least 2 Å for metals), then converged the lowest candidates, followed each saddle downhill to both its ends by relaxations in short steps, and gave the vibrations, by differences of its forces. Its basis is def2-SVP on H to F, and def2-TZVP on heavier atoms without the main groups' f functions, with diffuse functions on N, chalcogens and halogens. Every structure, vibration and energy here is from DFT or beyond. ", "energies": "Final energies are single points by PySCF, in the def2-TZVPD basis with density fitting, in SMD's continuum of water at 25 °C, with SMD18's radii for Br and I and at least 2 Å for each metal. Elements past Kr have def2's scalar-relativistic core potentials, and there is no other relativity, no spin–orbit coupling and no counterpoise correction. The second continuum is C-PCM, with 1.2 times the van der Waals radii (1.32 Å for H, and at least 2.4 Å for metals) and no surface tensions. The values in a vacuum are on the same structures. There most ions with two or more negative charges don't bind their last electrons, which only the basis holds in.", "charges_and_bond_orders": "Charges, Wiberg's bond orders (both in intrinsic atomic orbitals) and frontier levels are ωB97M-V's in SMD. Atoms are numbered by their lines in that point's own structure, and angles are in degrees.", "free_energies": "A free energy adds to each method's energy the zero-point and thermal terms of a rigid rotor and harmonic oscillator, with Grimme's free-rotor entropy for soft modes, at 1 mol/L. Each state is the lowest arrangement that was found for it, with no symmetry number or entropy of conformers, so values are for one bond. Changes of conformer and of hydrogen bonds, the moves of protons away from an intermediate's centre or within the reactants' and products' complexes, and a metal's uptake of water are all taken to be fast.", "barriers_and_rates": "The barrier is the largest rise in free energy along the path, from the separate reactants, their complex, or any intermediate that is reached before that rise's top. B3LYP-D4, with estimated thermal terms, judges which minima off the path are so reached. But where such a minimum seemed deep enough to raise the barrier, and its way in lay within about 30 kJ/mol of that top, ωB97M-V at 25 °C settles it for all methods. Every method's barrier is along the path that is lowest by ωB97M-V, which needn't be its own lowest. Rates are Eyring's, with no tunnelling or recrossing. The continuum is that of pure water at 25 °C at every temperature, which is a rough stand-in for a hot or concentrated bath, and its own entropy is counted in the energy. Bringing molecules together costs a gas's entropy here, so a barrier from the separate reactants probably grows too fast with temperature, by roughly 15 kJ/mol in 100 K, and these rates give no reliable activation energy."}, "known_errors": "These calculations missed their check against measurements, in every method. On 31 measured rates of molecules in water, ωB97M-V's barriers are 13 kJ/mol (17%) off on average, which is over a hundredfold in rate. It orders 49 of 53 clearly different pairs of molecules' rates rightly, but its differences are about as far off as the measured ones are large. Against 19 etch rates of Si, Ge and their compounds, each taken as one site's barrier, it's 27 kJ/mol (30%) off, and orders only 16 of 21 clear pairs rightly, so it doesn't predict selectivities. Its 22 activation energies are 30 kJ/mol (51%) too low on average. No molecule tested an oxidation, fluoride's attack on Si, or any bond of Si or Ge but Si–O, and nothing tested HfO₂, ZrO₂, a low-k film or any III–V compound but AlN. For bonds of Ge, ωB97M-V rightly makes SiGe slower than Si in TMAH, but with a barrier 40 kJ/mol (46%) too high. That of Ge in H₂O₂ is 57 (83%) too high, which wrongly makes it slower than Si there, though it really etches far faster. In our own tests, three new searches in place of the one, with an earlier and less thorough way of following them up, moved 102 barriers by 4 kJ/mol (6%) on average, 13 of them by over 10, and by at most 26. Converging and vibrating the structures again in a triple-zeta basis on every atom moved 21 smaller cases' barriers by 1.2 kJ/mol (1.4%) on average, and by at most 4. The forces leave out the grid's response. Adding it, on a finer grid, moved 34 structures' free energies by 0.3 kJ/mol on average (0.4% of a typical barrier), and by at most 3.", "separate_reactants": {"about": "The zero of every level is the cluster alone at 1 mol/L, and the etchant together with its waters at 13.8 mol/L, which is pure water's 55.3 shared among such clusters, each in the continuum.", "cluster": {"centre": "Ge3", "centre's_charge": 1.32, "centre's_neighbours": [{"atoms": "Ge3–Ge4", "group": "GeH₃, which leaves", "length_ang": 2.429, "bond_order": 0.91, "charge": 0.29}, {"atoms": "Ge3–O2", "group": "O(Ge)", "length_ang": 1.794, "bond_order": 0.75, "charge": -0.95, "hydrogen_bonds_accepted": 0, "angle_from_the_leaving_atom": 113}, {"atoms": "Ge3–O5", "group": "O(Ge)", "length_ang": 1.794, "bond_order": 0.75, "charge": -0.95, "hydrogen_bonds_accepted": 0, "angle_from_the_leaving_atom": 113}, {"atoms": "Ge3–O7", "group": "O(Ge)", "length_ang": 1.794, "bond_order": 0.75, "charge": -0.95, "hydrogen_bonds_accepted": 0, "angle_from_the_leaving_atom": 113}], "highest_filled_eV": -9.832, "lowest_empty_eV": 0.887}, "etchant_with_its_waters": {"molecules": "4 H₂O", "highest_filled_eV": -11.552}}, "mechanism": "associative: the centre takes a new group, and the bond breaks afterwards", "lowest_path_found": [{"point": "the reactants' complex", "molecules": "Ge₅H₁₂O₃ + 4 H₂O", "free_energy_at_25_C_kJ_per_mol": {"ωB97M-V": 13.1, "PBE0-D3(BJ)": 8.8, "r²SCAN-D4": 7.4, "LC-ωPBE-D3(BJ)": 13.5, "ωB97M-V in C-PCM": 30.3}, "energy_without_thermal_terms_by_ωB97M-V_kJ_per_mol": -44.1, "centre": "Ge3", "centre's_charge": 1.32, "centre's_neighbours": [{"atoms": "Ge3–Ge8", "group": "GeH₃, which leaves", "length_ang": 2.44, "bond_order": 0.89, "charge": 0.27}, {"atoms": "Ge3–O2", "group": "O(Ge)", "length_ang": 1.791, "bond_order": 0.76, "charge": -0.91, "hydrogen_bonds_accepted": 1, "angle_from_the_leaving_atom": 115}, {"atoms": "Ge3–O4", "group": "O(Ge)", "length_ang": 1.794, "bond_order": 0.76, "charge": -0.91, "hydrogen_bonds_accepted": 1, "angle_from_the_leaving_atom": 116}, {"atoms": "Ge3–O6", "group": "O(Ge)", "length_ang": 1.802, "bond_order": 0.73, "charge": -0.92, "hydrogen_bonds_accepted": 1, "angle_from_the_leaving_atom": 113}]}, {"point": "saddle 1", "what": "Between the two ends of its descents, Ge3–O10 forms, H28 moves from O10 to O12 and H31 moves from O12 to O11.", "unstable_mode_per_cm": "741i", "that_mode_mostly_changes": ["O12–H31", "O11–H31"], "free_energy_at_25_C_kJ_per_mol": {"ωB97M-V": 89.8, "PBE0-D3(BJ)": 79.9, "r²SCAN-D4": 65.3, "LC-ωPBE-D3(BJ)": 88.1, "ωB97M-V in C-PCM": 89.5}, "energy_without_thermal_terms_by_ωB97M-V_kJ_per_mol": 36.3, "note": "By ωB97M-V, with the thermal terms, it lies under a neighbouring minimum, and so is no barrier from that side.", "centre": "Ge3", "centre's_charge": 1.31, "centre's_neighbours": [{"atoms": "Ge3–Ge8", "group": "GeH₃, which leaves", "length_ang": 2.441, "bond_order": 0.89, "charge": 0.23}, {"atoms": "Ge3–O2", "group": "O(Ge)", "length_ang": 1.838, "bond_order": 0.68, "charge": -0.9, "hydrogen_bonds_accepted": 1, "angle_from_the_leaving_atom": 123}, {"atoms": "Ge3–O4", "group": "O(Ge)", "length_ang": 1.909, "bond_order": 0.55, "charge": -0.97, "hydrogen_bonds_accepted": 0, "angle_from_the_leaving_atom": 90}, {"atoms": "Ge3–O6", "group": "O(Ge)", "length_ang": 1.828, "bond_order": 0.68, "charge": -0.9, "hydrogen_bonds_accepted": 1, "angle_from_the_leaving_atom": 125}, {"atoms": "Ge3–O10", "group": "OH", "length_ang": 2.019, "bond_order": 0.44, "charge": -0.84, "hydrogen_bonds_accepted": 1, "angle_from_the_leaving_atom": 92}], "other_changing_bonds": [{"atoms": "O10–H28", "length_ang": 1.406, "bond_order": 0.27}, {"atoms": "O11–H31", "length_ang": 1.191, "bond_order": 0.44}, {"atoms": "O12–H28", "length_ang": 1.074, "bond_order": 0.58}, {"atoms": "O12–H31", "length_ang": 1.229, "bond_order": 0.4}], "other_imaginary_modes_counted_as_real_per_cm": ["16i"]}, {"point": "intermediate 1", "what": "an adduct", "molecules": "Ge₅H₁₃O₄⁻ + H₃O⁺ + 2 H₂O", "free_energy_at_25_C_kJ_per_mol": {"ωB97M-V": 94.9, "PBE0-D3(BJ)": 87.3, "r²SCAN-D4": 74.3, "LC-ωPBE-D3(BJ)": 95.4, "ωB97M-V in C-PCM": 95.5}, "energy_without_thermal_terms_by_ωB97M-V_kJ_per_mol": 31.6, "centre": "Ge3", "centre's_charge": 1.31, "centre's_neighbours": [{"atoms": "Ge3–Ge8", "group": "GeH₃, which leaves", "length_ang": 2.444, "bond_order": 0.88, "charge": 0.22}, {"atoms": "Ge3–O2", "group": "O(Ge)", "length_ang": 1.852, "bond_order": 0.65, "charge": -0.89, "hydrogen_bonds_accepted": 1, "angle_from_the_leaving_atom": 123}, {"atoms": "Ge3–O4", "group": "O(Ge)", "length_ang": 1.916, "bond_order": 0.55, "charge": -0.97, "hydrogen_bonds_accepted": 0, "angle_from_the_leaving_atom": 89}, {"atoms": "Ge3–O6", "group": "O(Ge)", "length_ang": 1.832, "bond_order": 0.67, "charge": -0.9, "hydrogen_bonds_accepted": 1, "angle_from_the_leaving_atom": 126}, {"atoms": "Ge3–O10", "group": "OH", "length_ang": 1.977, "bond_order": 0.49, "charge": -0.87, "hydrogen_bonds_accepted": 1, "angle_from_the_leaving_atom": 94}]}, {"point": "saddle 2", "what": "Between the two ends of its descents, Ge3–Ge8 breaks.", "unstable_mode_per_cm": "94i", "that_mode_mostly_changes": ["Ge3–Ge8"], "free_energy_at_25_C_kJ_per_mol": {"ωB97M-V": 155.4, "PBE0-D3(BJ)": 150.2, "r²SCAN-D4": 142.5, "LC-ωPBE-D3(BJ)": 167.8, "ωB97M-V in C-PCM": 167.6}, "energy_without_thermal_terms_by_ωB97M-V_kJ_per_mol": 99.6, "centre": "Ge3", "centre's_charge": 1.68, "centre's_neighbours": [{"atoms": "Ge3–Ge8", "group": "GeH₃, which leaves", "length_ang": 3.325, "bond_order": 0.16, "charge": -0.36}, {"atoms": "Ge3–O2", "group": "O(Ge)", "length_ang": 1.782, "bond_order": 0.74, "charge": -0.89, "hydrogen_bonds_accepted": 1, "angle_from_the_leaving_atom": 82}, {"atoms": "Ge3–O4", "group": "O(Ge)", "length_ang": 1.791, "bond_order": 0.71, "charge": -0.91, "hydrogen_bonds_accepted": 1, "angle_from_the_leaving_atom": 175}, {"atoms": "Ge3–O6", "group": "O(Ge)", "length_ang": 1.779, "bond_order": 0.75, "charge": -0.9, "hydrogen_bonds_accepted": 1, "angle_from_the_leaving_atom": 75}, {"atoms": "Ge3–O10", "group": "OH", "length_ang": 1.783, "bond_order": 0.78, "charge": -0.85, "hydrogen_bonds_accepted": 0, "angle_from_the_leaving_atom": 77}]}, {"point": "intermediate 2", "what": "an intermediate with the bond broken and a new group on the centre", "molecules": "Ge₄H₁₀O₄ + GeH₃⁻ + H₃O⁺ + 2 H₂O", "free_energy_at_25_C_kJ_per_mol": {"ωB97M-V": 140.4, "PBE0-D3(BJ)": 130.9, "r²SCAN-D4": 125.8, "LC-ωPBE-D3(BJ)": 149.7, "ωB97M-V in C-PCM": 158.5}, "energy_without_thermal_terms_by_ωB97M-V_kJ_per_mol": 89.3, "centre": "Ge3", "centre's_charge": 1.74, "centre's_neighbours": [{"atoms": "Ge3–Ge8", "group": "GeH₃, which leaves", "length_ang": 4.302, "bond_order": 0, "charge": -0.37}, {"atoms": "Ge3–O2", "group": "O(Ge)", "length_ang": 1.755, "bond_order": 0.81, "charge": -0.93, "hydrogen_bonds_accepted": 0, "angle_from_the_leaving_atom": 140}, {"atoms": "Ge3–O4", "group": "O(Ge)", "length_ang": 1.781, "bond_order": 0.73, "charge": -0.9, "hydrogen_bonds_accepted": 1, "angle_from_the_leaving_atom": 108}, {"atoms": "Ge3–O6", "group": "O(Ge)", "length_ang": 1.771, "bond_order": 0.76, "charge": -0.91, "hydrogen_bonds_accepted": 1, "angle_from_the_leaving_atom": 66}, {"atoms": "Ge3–O12", "group": "OH", "length_ang": 1.769, "bond_order": 0.8, "charge": -0.87, "hydrogen_bonds_accepted": 0, "angle_from_the_leaving_atom": 49}]}, {"point": "saddle 3", "what": "Between the two ends of its descents, H25 moves from O9 to O12 and H27 moves from O12 to Ge8.", "unstable_mode_per_cm": "1336i", "that_mode_mostly_changes": ["O12–H27", "Ge8–H27"], "free_energy_at_25_C_kJ_per_mol": {"ωB97M-V": 148.7, "PBE0-D3(BJ)": 134.5, "r²SCAN-D4": 120.4, "LC-ωPBE-D3(BJ)": 151.1, "ωB97M-V in C-PCM": 157.4}, "energy_without_thermal_terms_by_ωB97M-V_kJ_per_mol": 111.4, "centre": "Ge3", "centre's_charge": 1.71, "centre's_neighbours": [{"atoms": "Ge3–Ge8", "group": "GeH₃, which leaves", "length_ang": 4.047, "bond_order": 0, "charge": -0.12}, {"atoms": "Ge3–O2", "group": "O(Ge)", "length_ang": 1.777, "bond_order": 0.76, "charge": -0.91, "hydrogen_bonds_accepted": 1, "angle_from_the_leaving_atom": 152}, {"atoms": "Ge3–O4", "group": "O(Ge)", "length_ang": 1.783, "bond_order": 0.73, "charge": -0.92, "hydrogen_bonds_accepted": 1, "angle_from_the_leaving_atom": 75}, {"atoms": "Ge3–O6", "group": "O(Ge)", "length_ang": 1.764, "bond_order": 0.79, "charge": -0.93, "hydrogen_bonds_accepted": 0, "angle_from_the_leaving_atom": 97}, {"atoms": "Ge3–O12", "group": "OH", "length_ang": 1.759, "bond_order": 0.83, "charge": -0.89, "hydrogen_bonds_accepted": 1, "angle_from_the_leaving_atom": 46}], "other_changing_bonds": [{"atoms": "Ge8–H27", "length_ang": 1.854, "bond_order": 0.54}, {"atoms": "O9–H25", "length_ang": 1.061, "bond_order": 0.6}, {"atoms": "O12–H25", "length_ang": 1.456, "bond_order": 0.23}, {"atoms": "O12–H27", "length_ang": 1.248, "bond_order": 0.38}]}, {"point": "the products' complex", "molecules": "Ge₄H₁₀O₄ + GeH₄ + 3 H₂O", "free_energy_at_25_C_kJ_per_mol": {"ωB97M-V": 9.1, "PBE0-D3(BJ)": 17.8, "r²SCAN-D4": 9.3, "LC-ωPBE-D3(BJ)": 7.6, "ωB97M-V in C-PCM": 18.5}, "energy_without_thermal_terms_by_ωB97M-V_kJ_per_mol": -33.3, "centre": "Ge3", "centre's_charge": 1.73, "centre's_neighbours": [{"atoms": "Ge3–Ge8", "group": "GeH₄, which leaves", "length_ang": 4.231, "bond_order": 0, "charge": 0.39}, {"atoms": "Ge3–O2", "group": "O(Ge)", "length_ang": 1.777, "bond_order": 0.74, "charge": -0.92, "hydrogen_bonds_accepted": 1}, {"atoms": "Ge3–O4", "group": "O(Ge)", "length_ang": 1.773, "bond_order": 0.74, "charge": -0.92, "hydrogen_bonds_accepted": 1}, {"atoms": "Ge3–O6", "group": "O(Ge)", "length_ang": 1.756, "bond_order": 0.81, "charge": -0.93, "hydrogen_bonds_accepted": 0}, {"atoms": "Ge3–O12", "group": "OH", "length_ang": 1.763, "bond_order": 0.81, "charge": -0.88, "hydrogen_bonds_accepted": 0}]}], "barrier": {"at_25_C_kJ_per_mol": {"ωB97M-V": 155.4, "PBE0-D3(BJ)": 150.2, "r²SCAN-D4": 142.5, "LC-ωPBE-D3(BJ)": 167.8, "ωB97M-V in C-PCM": 167.6}, "range_over_the_methods_kJ_per_mol": 25.3, "that_range_as_percent_of_ωB97M-V's_barrier": 16, "by_ωB97M-V_it_runs": "from the separate reactants to saddle 2", "its_parts_by_ωB97M-V_kJ_per_mol": {"energy_in_a_vacuum": 135.2, "the_continuum": -35.6, "zero_point_energy": 4.1, "thermal_enthalpy": -4.2, "minus_T_times_entropy": 55.9}, "the_same_rise_by_the_structures'_B3LYP-D4_kJ_per_mol": 160.9}, "rates": [{"celsius": 25, "barrier_by_ωB97M-V_kJ_per_mol": 155.4, "log10_of_the_rate_per_second_in_pure_water": {"ωB97M-V": -14.4, "PBE0-D3(BJ)": -13.5, "r²SCAN-D4": -12.2, "LC-ωPBE-D3(BJ)": -16.6, "ωB97M-V in C-PCM": -16.6}}, {"celsius": 80, "barrier_by_ωB97M-V_kJ_per_mol": 165.8, "log10_of_the_rate_per_second_in_pure_water": {"ωB97M-V": -11.7, "PBE0-D3(BJ)": -10.9, "r²SCAN-D4": -9.7, "LC-ωPBE-D3(BJ)": -13.5, "ωB97M-V in C-PCM": -13.5}}, {"celsius": 160, "barrier_by_ωB97M-V_kJ_per_mol": 181.0, "log10_of_the_rate_per_second_in_pure_water": {"ωB97M-V": -8.9, "PBE0-D3(BJ)": -8.2, "r²SCAN-D4": -7.3, "LC-ωPBE-D3(BJ)": -10.4, "ωB97M-V in C-PCM": -10.3}}], "net_reaction": {"about": "That bond's reaction with the neutral reagent, between separate molecules in the continuum with no explicit water, each at 1 mol/L but for water, which is pure. Against eight measured equilibria, ωB97M-V's net reactions are 28 kJ/mol (109%) too favourable for the four in which HF replaces a borate's OH, and 6 (47%) off on average for the rest.", "smiles": "O + [GeH3][O][Ge]([GeH3])([O][GeH3])[O][GeH3] >> [GeH4] + [OH][Ge]([O][GeH3])([O][GeH3])[O][GeH3]", "free_energy_at_25_C_kJ_per_mol": {"ωB97M-V": -12.8, "PBE0-D3(BJ)": -2.8, "r²SCAN-D4": -12.7, "LC-ωPBE-D3(BJ)": -11.1, "ωB97M-V in C-PCM": -12.9}, "energy_without_thermal_terms_by_ωB97M-V_kJ_per_mol": 7.0}, "other_saddles_or_held_points": {"about": "These are the structures' own B3LYP-D4 energies, with no thermal terms, above the reactants' complex. None is on the paths above.", "list": [{"between": ["the reactants' complex", "an adduct"], "is_a_saddle": true, "energy_kJ_per_mol": 96.8, "changing_bonds_ang": ["Ge–O 2.02", "O–H 1.46", "O–H 1.30", "O–H 1.05", "O–H 1.13", "O–H 1.05", "O–H 1.48"]}]}, "starts_in_the_search": 8493, "series": ["Ge–GeH₃, with GeH₃ or OGeH₃ on the centre, in which what changes is the number of OGeH₃ groups on the centre", "Ge(OGeH₃)₃–GeH₃ with each etchant"], "structures_ang": {"the separate cluster": ["Ge -2.378 0.585 1.246", "O -1.010 -0.612 1.182", "Ge 0.105 -0.882 -0.197", "Ge 0.377 -3.234 -0.734", "O -0.560 0.072 -1.564", "Ge 0.073 1.659 -2.187", "O 1.650 -0.089 0.253", "Ge 1.926 1.007 1.677", "H -1.834 1.977 0.885", "H -3.463 0.126 0.258", "H -2.857 0.512 2.704", "H -0.980 -3.777 -1.207", "H 1.428 -3.355 -1.848", "H 0.842 -3.966 0.534", "H 0.149 2.653 -1.018", "H 1.456 1.411 -2.813", "H -0.968 2.078 -3.236", "H 0.876 2.129 1.649", "H 1.820 0.163 2.959", "H 3.349 1.541 1.456"], "the reactants' complex": ["Ge 1.256 -1.133 3.182", "O 0.843 0.079 1.877", "Ge 1.178 -0.093 0.126", "O 0.704 1.514 -0.518", "Ge 1.334 2.326 -2.028", "O -0.103 -1.231 -0.432", "Ge -0.545 -1.596 -2.164", "Ge 3.434 -0.855 -0.411", "O -1.945 2.255 -0.110", "O -2.364 -1.271 1.143", "O -1.658 1.145 2.440", "O -3.646 0.154 -0.842", "H 1.108 -2.538 2.578", "H 2.699 -0.843 3.622", "H 0.232 -0.847 4.286", "H 0.094 2.604 -2.887", "H 2.311 1.349 -2.700", "H 2.024 3.615 -1.556", "H 0.644 -2.340 -2.794", "H -1.796 -2.473 -2.047", "H -0.822 -0.259 -2.870", "H 3.777 -1.969 0.589", "H 4.395 0.332 -0.263", "H 3.434 -1.390 -1.849", "H -2.519 1.547 -0.478", "H -1.022 1.969 -0.301", "H -2.221 -0.485 1.716", "H -1.524 -1.324 0.626", "H -0.731 0.841 2.304", "H -1.849 1.643 1.611", "H -3.462 -0.277 -1.691", "H -3.258 -0.450 -0.160"], "saddle 1": ["Ge 0.249 -3.141 -0.343", "O 0.907 -1.515 0.161", "Ge -0.149 -0.238 0.956", "O -1.727 -1.199 0.473", "Ge -2.987 -0.688 -0.688", "O -0.554 1.111 -0.210", "Ge -0.472 2.882 0.171", "Ge -0.814 -0.326 3.303", "O 0.103 0.670 -2.782", "O 1.522 0.814 1.378", "O 2.281 -0.446 -1.790", "O 3.103 1.379 -0.443", "H 1.541 -3.897 -0.719", "H -0.658 -2.997 -1.574", "H -0.448 -3.811 0.848", "H -3.577 0.680 -0.285", "H -2.427 -0.632 -2.124", "H -4.082 -1.776 -0.604", "H -1.604 3.501 -0.668", "H -0.710 3.068 1.678", "H 0.901 3.418 -0.268", "H 0.268 0.205 4.267", "H -1.152 -1.780 3.690", "H -2.089 0.525 3.479", "H -0.535 0.055 -3.174", "H -0.224 0.821 -1.853", "H 2.002 0.417 2.119", "H 2.438 1.184 0.378", "H 1.809 -0.936 -1.039", "H 1.514 -0.069 -2.318", "H 2.736 0.486 -1.205", "H 2.834 2.235 -0.815"], "intermediate 1": ["Ge 0.234 -3.132 -0.316", "O 0.883 -1.479 0.123", "Ge -0.161 -0.201 0.963", "O -1.738 -1.181 0.487", "Ge -2.970 -0.749 -0.733", "O -0.612 1.145 -0.194", "Ge -0.450 2.916 0.172", "Ge -0.826 -0.367 3.309", "O 0.111 0.693 -2.731", "O 1.479 0.830 1.358", "O 2.197 -0.463 -1.775", "O 3.234 1.434 -0.441", "H 1.527 -3.880 -0.703", "H -0.708 -3.037 -1.524", "H -0.416 -3.763 0.921", "H -3.625 0.606 -0.390", "H -2.363 -0.707 -2.151", "H -4.028 -1.874 -0.662", "H -1.566 3.569 -0.663", "H -0.671 3.126 1.678", "H 0.937 3.399 -0.284", "H 0.249 0.157 4.286", "H -1.138 -1.835 3.666", "H -2.114 0.457 3.515", "H -0.518 0.087 -3.151", "H -0.254 0.854 -1.815", "H 1.921 0.471 2.141", "H 2.561 1.260 0.304", "H 1.711 -0.930 -0.972", "H 1.418 -0.035 -2.284", "H 2.697 0.328 -1.333", "H 2.997 2.302 -0.802"], "saddle 2": ["Ge 0.284 -2.726 1.860", "O 0.515 -1.117 0.997", "Ge -0.710 0.053 0.444", "O -0.184 1.567 1.244", "Ge -1.110 2.655 2.375", "O -0.471 0.450 -1.274", "Ge -0.697 2.137 -1.972", "Ge -1.839 -2.589 -1.230", "O 1.734 -0.692 -2.360", "O -2.369 -0.140 1.068", "O 2.758 -0.395 -0.033", "O 2.372 2.058 0.559", "H 0.394 -3.826 0.799", "H -1.080 -2.687 2.555", "H 1.463 -2.736 2.843", "H -1.459 1.840 3.629", "H -0.114 3.787 2.665", "H -2.361 3.146 1.633", "H -0.959 1.861 -3.457", "H -1.894 2.773 -1.254", "H 0.610 2.908 -1.738", "H -0.484 -2.954 -1.990", "H -2.681 -2.281 -2.551", "H -2.336 -4.098 -1.062", "H 1.570 -1.631 -2.545", "H 0.860 -0.336 -2.051", "H -2.712 -0.947 0.627", "H 1.419 1.972 0.835", "H 1.952 -0.770 0.469", "H 2.477 -0.528 -1.015", "H 2.696 0.621 0.157", "H 2.355 2.625 -0.228"], "intermediate 2": ["Ge 3.673 0.664 1.788", "O 2.408 -0.582 1.344", "Ge 0.922 -0.406 0.428", "O 1.286 -0.263 -1.310", "Ge 2.921 -0.399 -2.149", "O 0.016 1.058 0.842", "Ge -0.321 1.733 2.519", "Ge -3.309 -1.036 0.881", "O -0.879 0.023 -2.659", "O -1.866 1.706 -1.023", "O -2.150 -2.140 -2.120", "O -0.018 -1.875 0.727", "H 3.296 1.978 1.091", "H 4.996 0.078 1.282", "H 3.616 0.769 3.319", "H 3.452 -1.808 -1.857", "H 3.810 0.704 -1.561", "H 2.557 -0.176 -3.619", "H -1.649 2.475 2.342", "H 0.855 2.665 2.841", "H -0.406 0.541 3.479", "H -3.919 0.292 0.216", "H -4.724 -1.665 1.260", "H -3.044 -0.365 2.301", "H 0.029 -0.104 -2.207", "H -1.346 0.732 -2.064", "H -2.682 1.309 -0.659", "H -1.191 1.551 -0.313", "H -1.385 -0.859 -2.499", "H -2.401 -1.979 -1.172", "H -1.551 -2.904 -2.093", "H -0.996 -1.715 0.645"], "saddle 3": ["Ge -3.474 1.302 -0.762", "O -1.980 0.283 -1.058", "Ge -0.322 0.614 -0.512", "O -0.079 -0.126 1.092", "Ge -0.911 0.306 2.665", "O -0.161 2.367 -0.394", "Ge 1.175 3.347 0.373", "Ge 3.625 -0.262 -0.328", "O 0.325 -2.600 -1.629", "O 0.902 -2.665 0.893", "O -2.243 -2.330 -1.753", "O 0.813 -0.140 -1.625", "H -3.445 1.739 0.709", "H -4.622 0.338 -1.081", "H -3.407 2.493 -1.729", "H -1.067 1.832 2.702", "H -2.265 -0.420 2.666", "H 0.049 -0.227 3.736", "H 0.518 4.710 0.623", "H 2.324 3.421 -0.645", "H 1.597 2.641 1.669", "H 4.053 0.898 0.649", "H 3.789 -1.499 0.643", "H 4.948 -0.411 -1.173", "H 0.564 -1.571 -1.725", "H 0.562 -2.770 -0.649", "H 1.966 -0.145 -1.148", "H 0.572 -1.742 1.044", "H -0.696 -2.613 -1.682", "H -2.253 -1.374 -1.485", "H 1.868 -2.594 0.968", "H -2.724 -2.798 -1.053"], "the products' complex": ["Ge -3.039 2.009 -0.893", "O -1.867 0.617 -1.088", "Ge -0.125 0.606 -0.739", "O 0.119 -0.461 0.656", "Ge -1.001 -0.599 2.103", "O 0.428 2.246 -0.447", "Ge 0.809 3.108 1.116", "Ge 3.747 -0.107 0.809", "O -0.042 -2.585 -2.410", "O 1.167 -2.936 0.076", "O -2.640 -1.952 -1.603", "O 0.779 -0.011 -2.122", "H -2.696 3.046 -1.974", "H -2.863 2.566 0.526", "H -4.403 1.346 -1.114", "H -2.014 -1.701 1.761", "H -0.063 -0.985 3.252", "H -1.664 0.770 2.297", "H 1.090 2.054 2.194", "H -0.428 3.959 1.440", "H 2.040 3.962 0.783", "H 3.091 1.068 0.071", "H 2.957 -0.431 2.086", "H 5.194 0.267 1.185", "H 0.509 -0.951 -2.320", "H 0.404 -2.857 -1.574", "H 3.774 -1.342 -0.110", "H 0.863 -2.028 0.315", "H -0.983 -2.448 -2.150", "H -2.449 -1.006 -1.391", "H 2.131 -2.860 0.012", "H -2.825 -2.363 -0.745"]}, "run_times": ["search by a learned potential (OrbMol-v2) plus a model of solvation (32 atoms): 819 s on 32 vCPUs (AMD EPYC).", "convergence of saddles, with the descents to their ends, by B3LYP-D4 in C-PCM water, in PySCF, 7 runs (32 atoms): 304 to 4,179 s each on 16 vCPUs (AMD EPYC, Intel Xeon).", "relaxation of the lowest candidates by B3LYP-D4 in C-PCM water, in PySCF, 4 runs (32 atoms): 1,056 to 1,388 s each on 16 vCPUs (AMD EPYC, Intel Xeon).", "vibrations by B3LYP-D4 in C-PCM water, in PySCF, 7 runs (32 atoms): 1,543 to 2,857 s each on 32 vCPUs (AMD EPYC, Intel Xeon).", "def2-TZVPD single points in PySCF, in four functionals in SMD water, and in ωB97M-V also in C-PCM and a vacuum, 9 runs (32 atoms): 1,178 to 1,823 s each on 8 vCPUs (AMD EPYC, Intel Xeon).", "search by a learned potential (OrbMol-v2) plus a model of solvation, 3 runs (12 to 20 atoms): 149 to 287 s each on 16 vCPUs (AMD EPYC).", "relaxation of the lowest candidates by B3LYP-D4 in C-PCM water, in PySCF, 2 runs (18 to 20 atoms): 326 to 415 s each on 8 vCPUs (AMD EPYC).", "vibrations by B3LYP-D4 in C-PCM water, in PySCF, 2 runs (18 to 20 atoms): 479 to 810 s each on 16 vCPUs (AMD EPYC, Intel Xeon).", "relaxation of the lowest candidates by B3LYP-D4 in C-PCM water, in PySCF, 3 runs (3 to 12 atoms): 17 to 133 s each on 4 vCPUs (AMD EPYC).", "vibrations by B3LYP-D4 in C-PCM water, in PySCF, 3 runs (3 to 12 atoms): 7 to 235 s each on 4 vCPUs (AMD EPYC, Intel Xeon).", "search by a learned potential (OrbMol-v2) plus a model of solvation, 2 runs (3 to 5 atoms): 10 to 15 s each on 4 vCPUs (AMD EPYC).", "def2-TZVPD single points in PySCF, in four functionals in SMD water, and in ωB97M-V also in C-PCM and a vacuum, 5 runs (3 to 20 atoms): 18 to 673 s each on 4 vCPUs (AMD EPYC)."]}